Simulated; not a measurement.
{"formula": "Sr8Pt2In", "space_group": "C2/m", "property": "relaxed structure and formation energy", "method": {"name": "r²SCAN", "program": "our DFT code", "known_error": "On alloys and other crystals with few anions or none in our tests, it missed measured formation enthalpies by 0.05 eV per atom and volumes by 1.5% on average. Its competing phases and elements may have used any of our builds. Put on one zero, their energies agreed within 0.13 meV per atom in nine of ten, but about one magnetic run in fifty ended in another state."}, "notes": ["A learned potential took the relaxation's first steps, and DFT finished it. No distortion of lower symmetry was looked for, except any that an order of spins or orbitals brings, so the crystal may be unstable against one.", "The values with spin–orbit coupling rest on a further run, with no atom moved. All the others leave it out. In our tests on six compounds, our DFT code and VASP differed by 0.01 eV per atom on average in the coupling's effect on the formation energy.", "The hull is built from a list of measured and predicted phases of these elements, in the same method. Most of those were relaxed by a learned potential and then loosely by DFT, which in a few left the potential's cell as it was.", "In our tests the cohesive energies of 22 transition metals missed by 0.4 eV per atom on average, and a compound carries its elements' errors in proportion.", "The states at the Fermi level are averaged over about 0.1 eV.", "A label such as Sr1 counts that element's sites, in the structure's order.", "The formation energy is relative to fcc Sr (ferromagnetic in r²SCAN, unlike the real metal; the moments lower that metal by about 8 meV per Sr atom), fcc Pt and tetragonal In.", "Our list of phases has no other structure of this formula, so none was compared."], "structure": {"cell": {"a": 9.785, "b": 14.255, "c": 6.092, "beta": 102.79}, "sites": [["Sr", "4g", 0, 0.2464, 0], ["Sr", "4i", 0.3767, 0, 0.2069], ["Sr", "8j", 0.193, 0.1344, 0.5816], ["Pt", "4h", 0, 0.3139, 0.5], ["In", "2a", 0, 0, 0]], "relaxed_in": "r²SCAN", "before_relaxation": {"source": "a calculated one from the Alexandria database", "space_group": "C2/m", "cell": {"a": 9.75, "b": 14.307, "c": 6.161, "beta": 102.97}, "sites": [["Sr", "4g", 0, 0.2455, 0], ["Sr", "4i", 0.3788, 0, 0.2064], ["Sr", "8j", 0.1953, 0.134, 0.5831], ["Pt", "4h", 0, 0.3139, 0.5], ["In", "2a", 0, 0, 0]]}}, "values": {"formation_energy_eV_per_atom": -0.449, "energy_above_hull_meV_per_atom": 87, "cohesive_energy_eV_per_atom": 3.01, "band_gap_eV": 0.0, "states_at_fermi_level_per_eV_per_atom": 0.81, "unenhanced_sommerfeld_coefficient_mJ_per_K2_per_mol_of_atoms": 1.91, "density_g_per_cm3": 4.83, "volume_Å3_per_atom": 37.66, "magnetic_order": "none", "formation_energy_with_spin_orbit_eV_per_atom": -0.431, "band_gap_with_spin_orbit_eV": 0.0, "states_at_fermi_level_with_spin_orbit_per_eV_per_atom": 0.81, "dimensions_of_bonding": 3, "is_polar": false, "nearest_neighbours_Å": {"Sr–Pt": 3.15, "Sr–In": 3.51}, "neighbours": {"Sr1": "2 Pt at 3.19 Å, 1 In at 3.51 Å and 8 Sr at 3.84 to 4.10 Å", "Sr2": "2 Pt at 3.28 Å (108° apart), 1 In at 3.62 Å and 6 Sr at 3.73 to 4.10 Å", "Sr3": "2 Pt at 3.15 and 3.24 Å (110° apart), 7 Sr at 3.69 to 3.96 Å and 2 In at 3.98 and 4.10 Å", "Pt": "8 Sr at 3.15 to 3.28 Å [square antiprism]", "In": "12 Sr at 3.51 to 4.10 Å [cuboctahedron]"}, "lowest_mixture_of_other_formulas": [{"formula": "Sr3Pt", "space_group": "P6_322", "share_of_atoms": 0.615, "formation_energy_eV_per_atom": -0.571, "structure_is_from": "OQMD"}, {"formula": "Sr28In11", "space_group": "Imm2", "share_of_atoms": 0.273, "formation_energy_eV_per_atom": -0.388, "structure_is_from": "the Materials Project"}, {"formula": "Sr5Pt2In", "space_group": "I4/mcm", "share_of_atoms": 0.112, "formation_energy_eV_per_atom": -0.709, "structure_is_by_analogy": true}], "energy_above_that_mixture_meV_per_atom": 87}, "notes_on_the_results": {"notes": ["No moments survive from a start with parallel spins."]}, "run_times": {"relaxation_and_ground_state": ["The learned potential PET-MAD, first guess at the structure, which DFT may not use (11 atoms): 14 s on 4 vCPUs (AMD EPYC).", "Our DFT code, r²SCAN single point, 2 runs (11 atoms): 18 s (80 k-points, light settings) and 56 s (24 k-points, spin-polarised) on 4 vCPUs (AMD EPYC).", "Our DFT code, r²SCAN single point (11 atoms, 80 k-points, spin-polarised, light settings): 19 s on 16 vCPUs (AMD EPYC).", "Our DFT code, r²SCAN relaxation, 2 runs (11 atoms): 16 s (96 k-points, 5 steps) and 17 s (224 k-points, 3 steps) on 16 vCPUs (AMD EPYC).", "Our DFT code, r²SCAN single point with band energies (11 atoms, 128 k-points, bands at 180 k-points): 19 s on 16 vCPUs (AMD EPYC).", "Our DFT code, r²SCAN single point with density of states (11 atoms, 54 k-points, 432-point k-mesh for the density of states): 11 s on 16 vCPUs (AMD EPYC).", "Our DFT code, r²SCAN+SOC single point with density of states (11 atoms, 54 k-points, 432-point k-mesh for the density of states): 53 s on 16 vCPUs (AMD EPYC).", "Together these used 42 vCPU-minutes."]}}